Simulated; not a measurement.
{"formula": "Ba2MgRh4Sn3", "space_group": "P-4m2", "property": "relaxed structure and formation energy", "method": {"name": "r²SCAN", "program": "dft", "known_error": "On alloys and other crystals with few anions or none in our tests, it missed measured formation enthalpies by 0.05 eV per atom and volumes by 1.5% on average. Its competing phases and elements may have used any of our builds. Put on one zero, their energies agreed within 0.13 meV per atom in nine of ten, but about one magnetic run in fifty ended in another state."}, "notes": ["A learned potential took the relaxation's first steps, and DFT finished it. No distortion of lower symmetry was looked for, except any that an order of spins or orbitals brings, so the crystal may be unstable against one.", "The values with spin–orbit coupling rest on a further run, with no atom moved. All the others leave it out.", "The hull is built from a list of measured and predicted phases of these elements, in the same method. Most of those were relaxed by a learned potential and then loosely by DFT, which in a few left the potential's cell as it was.", "In our tests the cohesive energies of 22 transition metals missed by 0.4 eV per atom on average, and a compound carries its elements' errors in proportion.", "The states at the Fermi level are averaged over about 0.1 eV.", "A label such as Rh1 counts that element's sites, in the structure's order.", "The formation energy is relative to bcc Ba, hcp Mg, fcc Rh and grey Sn.", "Our list of phases has no other structure of this formula, so none was compared.", "r²SCAN puts grey tin, the reference for Sn, about 0.1 eV per atom too far below white tin, the metal (against the real difference in Mehl et al., arXiv:2010.07168). So a metal's formation energy can be about 0.1 eV too high for each Sn atom, as our fit to measured intermetallics also finds, with a wide scatter. That changes its energy above the hull only where elemental Sn is a competing phase."], "structure": {"cell": {"a": 4.524, "c": 11.216}, "sites": [["Ba", "2g", 0, 0.5, 0.2515], ["Mg", "1a", 0, 0, 0], ["Rh", "1c", 0.5, 0.5, 0.5], ["Rh", "1d", 0, 0, 0.5], ["Rh", "2g", 0, 0.5, 0.8685], ["Sn", "1b", 0.5, 0.5, 0], ["Sn", "2g", 0, 0.5, 0.6212]], "relaxed_in": "r²SCAN", "before_relaxation": {"source": "a calculated one from the Alexandria database", "space_group": "P-4m2", "cell": {"a": 4.572, "c": 11.212}, "sites": [["Ba", "2g", 0, 0.5, 0.252], ["Mg", "1a", 0, 0, 0], ["Rh", "1c", 0.5, 0.5, 0.5], ["Rh", "1d", 0, 0, 0.5], ["Rh", "2g", 0, 0.5, 0.8693], ["Sn", "1b", 0.5, 0.5, 0], ["Sn", "2g", 0, 0.5, 0.6229]]}}, "values": {"formation_energy_eV_per_atom": -0.611, "energy_above_hull_meV_per_atom": 61, "cohesive_energy_eV_per_atom": 4.34, "band_gap_eV": 0.0, "states_at_fermi_level_per_eV_per_atom": 0.46, "unenhanced_sommerfeld_coefficient_mJ_per_K2_per_mol_of_atoms": 1.08, "density_g_per_cm3": 7.72, "volume_Å3_per_atom": 22.96, "magnetic_order": "none", "formation_energy_with_spin_orbit_eV_per_atom": -0.609, "band_gap_with_spin_orbit_eV": 0.0, "states_at_fermi_level_with_spin_orbit_per_eV_per_atom": 0.46, "dimensions_of_bonding": 3, "is_polar": false, "nearest_neighbours_Å": {"Rh–Sn": 2.64, "Mg–Rh": 2.7, "Ba–Rh": 3.47}, "neighbours": {"Ba": "8 Rh (4 at 3.47 and 4 at 3.59 Å), 6 Sn (4 at 3.50 and 2 at 3.62 Å) and 2 Mg at 3.62 Å [1 more Sn at 4.15 Å]", "Mg": "4 Rh at 2.70 Å, 4 Sn at 3.20 Å and 4 Ba at 3.62 Å [distorted cuboctahedron]", "Rh1 and Rh2": "4 Sn at 2.64 Å, 4 Rh at 3.20 Å and 4 Ba at 3.59 Å", "Rh3": "2 Mg at 2.70 Å, 3 Sn (2 at 2.70 and 1 at 2.77 Å) and 4 Ba at 3.47 Å", "Sn1": "4 Rh at 2.70 Å, 4 Mg at 3.20 Å and 4 Ba at 3.62 Å [distorted cuboctahedron]", "Sn2": "5 Rh (4 at 2.64 and 1 at 2.77 Å) and 4 Ba at 3.50 Å [1 more Ba at 4.15 Å]"}, "lowest_mixture_of_other_formulas": [{"formula": "BaRhSn", "space_group": "P2_1/c", "share_of_atoms": 0.6, "formation_energy_eV_per_atom": -0.675, "structure_is_from": "OQMD"}, {"formula": "MgRh2Sn", "space_group": "Fm-3m", "share_of_atoms": 0.4, "formation_energy_eV_per_atom": -0.668, "structure_is_from": "the Materials Project"}], "energy_above_that_mixture_meV_per_atom": 61}, "notes_on_the_results": {"notes": ["No lower state came from starting with parallel or opposed spins."]}, "run_times": {"relaxation_and_ground_state": ["The learned potential PET-MAD, first guess at the structure, which DFT may not use (10 atoms): 10 s on 4 vCPUs (Intel Xeon).", "r²SCAN single point, 9 runs: from 15 s (10 atoms, 36 k-points, spin-polarised) to 63 s (20 atoms, 64 k-points, spin-polarised, light settings) on 4 vCPUs, summing to 4.8 min.", "r²SCAN single point, 2 runs (20 atoms, 64 k-points, spin-polarised, light settings): 27 to 30 s each on 16 vCPUs (AMD EPYC).", "r²SCAN relaxation (10 atoms, 192 k-points, 5 steps): 11 s on 16 vCPUs (AMD EPYC).", "r²SCAN single point with band energies (10 atoms, 196 k-points, bands at 121 k-points): 19 s on 16 vCPUs (AMD EPYC).", "r²SCAN single point with density of states (10 atoms, 147 k-points, 1,176-point k-mesh for the density of states): 17 s on 16 vCPUs (AMD EPYC).", "r²SCAN+SOC single point with density of states (10 atoms, 147 k-points, 1,176-point k-mesh for the density of states): 56 s on 16 vCPUs (AMD EPYC).", "Together these used 62 vCPU-minutes."]}}